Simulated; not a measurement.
{"formula": "K2Pt(CN)4I2", "space_group": "P2_1/c", "property": "band gap under pressure", "method": {"name": "r²SCAN, from cells of slightly less and more volume with the shape and atoms relaxed, at 0 K", "program": "dft", "known_error": "In our tests of r²SCAN on nine mostly stiff crystals without moments, the gap's dE/d ln V was on average 1.0 eV from the measured one and its dE/dP 7 meV per GPa, though a soft crystal's error per GPa can be many times that."}, "notes": ["The slopes leave out spin–orbit coupling, which can change them.", "The remaining notes are on the crystal's structure and ground state.", "In our tests on compounds of Rh, Ir, Pd, Pt or Au with oxygen or a halogen, the gap in r²SCAN was typically 30 to 50% narrower than HSE06's, which may itself be too wide."], "structure": {"cell": {"a": 7.28, "b": 9.238, "c": 8.955, "beta": 107.71}, "sites": [["K", "4e", 0.47, 0.2118, 0.617], ["Pt", "2a", 0, 0, 0], ["C", "4e", 0.1996, 0.0419, 0.2049], ["C", "4e", 0.2012, 0.0403, 0.8943], ["N", "4e", 0.3218, 0.0668, 0.3197], ["N", "4e", 0.3225, 0.0674, 0.8398], ["I", "4e", 0.1042, 0.7176, 0.0304]], "relaxed_in": "r²SCAN", "starting_structure": "a measured one from the Crystallography Open Database"}, "values": {"gap_slope_with_pressure_meV_per_GPa": -95.8, "gap_slope_with_log_volume_eV": 1.12, "least_direct_gap_slope_with_log_volume_eV": 1.09, "hydrostatic_bulk_modulus_GPa": 11.7}, "ground_state": {"method": "r²SCAN", "program": "dft", "energy_above_hull_meV_per_atom": 295, "band_gap_eV": 1.56, "band_gap_with_spin_orbit_eV": 1.5, "magnetic_order": "none"}, "notes_on_the_results": {"notes": ["With 2% less and more volume (steps of 0.02 in ln V), and the shape and atoms relaxed, the pressure changes by +0.26 and −0.21 GPa, which is a bulk modulus of 11.7 GPa. Each 1% of volume changes a by 0.18%, b by 0.64% and c by 0.22%, and the angles too.", "The r²SCAN gap changes by −22 meV when squeezed and by +22 meV when stretched, so dE/d ln V is 1.12 eV and dE/dP is −95.8 meV per GPa.", "The least direct gap changes by −22 meV when squeezed and by +22 meV when stretched, so its dE/d ln V is 1.09 eV and its dE/dP is −93.7 meV per GPa."]}, "run_times": {"this_property": ["r²SCAN relaxation in a fixed cell, 9 runs (26 atoms, 72 k-points): from 18 s (3 steps) to 64 s (5 steps) on 16 vCPUs (Intel Xeon), summing to 6.3 min.", "r²SCAN single point with band energies, 3 runs (26 atoms, 20 k-points): from 17 s (bands at 47 k-points) to 25 s (bands at 56 k-points) on 16 vCPUs (Intel Xeon), summing to 66 s.", "Together these used 2.0 vCPU-hours."]}}